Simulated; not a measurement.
{"material": "amorphous SiO₂/largely crystalline HfO₂ with an oxide layer of 75% Dy and 25% La", "family": "dipole layers between amorphous silica and largely crystalline hafnia", "design": {"dopant": "La", "codopant": "Dy", "share": 75}, "added_cations_1e14_per_cm2": {"Dy": 5.44, "La": 1.81}, "method": "Learned potentials made this structure. NEP89 quenched the two films, and PET-MAD relaxed them, and then, with every mass set to 25 u, melted the middle of the stack at 5000 K, held it at 3200 K for 4.5 ps, cooled it to 1400 K in 9 ps and then to 100 K, and relaxed it. r²SCAN in our DFT code at 500 eV (PAW, Γ point, dipole correction) then relaxed it for up to 12 steps, towards 0.12 eV/Å. Atoms tagged 0 stayed where the potentials put them, and those tagged 2 moved as one body. The undoped stacks' and crystalline oxides' values were calculated beforehand in our DFT code, with the same PAW files. A threshold shift is the vacuum step of a blank, which is the same stack with a layer of HfO₂, less this stack's. The learned potential is poor for open 4f shells, so it melted Y in place of Dy, and only the DFT relaxation tells the two apart. There Dy is trivalent, with its 4f electrons held in the core, so their levels are left out of the gap.", "check_against_measurements": "This method missed its check: for six elements, differences between mean shifts were 0.32 V off, where 0.25 was allowed and predicting no change gives 0.44. That supports a large change's direction, and not its size. The other quantities are unchecked. Measured with Dy alone, in other stacks: about −0.25 V from a 1 nm cap, of which an unknown share reached the interface (Van Elshocht et al., Journal of Vacuum Science and Technology B 27, 209, 2009).", "limits": "There is no silicon channel, gate metal or fixed charge, and the layer was put at the interface by hand. The potentials have no explicit long-range electrostatics. PET-MAD's energies favour large dipoles more than r²SCAN's do, so it probably exaggerates differences between layers. The slab's free faces can set its gap. The melt's height is fixed by an assumed volume for each oxide, which the added thickness mostly repeats.", "note": "This is one small glass. Its step scatters from glass to glass by 0.6 to 1.2 V, depending on the layer, so only the mean of many is a prediction. A state's shares are as our DFT code divides it among the atoms, and another division would give other shares.", "caution": "Some of these results are doubtful; see the notes after them.", "zero_of_the_shifts": "The blank only adds HfO₂ to HfO₂, which should shift nothing, yet its vacuum step lies 0.26 ± 0.05 V from that of the stack with no layer, for an unknown cause. So the zero of these shifts is unsure by about that much, and those from the blank were mostly more negative than the measured ones.", "threshold_shift_of_all_cells_V": {"mean": -0.403, "standard_error": 0.076, "cells": 128, "mean_from_the_stack_with_no_layer": -0.138}, "r2SCAN": {"vacuum_step_hafnia_less_silica_eV": -0.085, "slab_gap_eV": 4.114, "highest_filled_state_shares": {"Si": 0.0, "O": 0.95, "Hf": 0.05, "Dy": 0.0, "La": 0.0}, "lowest_empty_state_shares": {"Si": 0.12, "O": 0.65, "Hf": 0.09, "Dy": 0.09, "La": 0.05}, "threshold_shift_V": -1.32, "largest_force_left_eV_per_angstrom": 0.088, "dopants": {"Dy": {"effective_coordination_number": 5.31, "oxygen_bond_angstrom": 2.256, "share_of_its_oxygens_on_Si": 0.46, "share_of_its_oxygens_on_Hf": 0.62}, "La": {"effective_coordination_number": 5.03, "oxygen_bond_angstrom": 2.429, "share_of_its_oxygens_on_Si": 0.3, "share_of_its_oxygens_on_Hf": 0.6}}, "Si_O_Si_bridges": 43, "oxygens_on_one_Si": 10, "O_O_bonds": 0}, "structure_from_the_learned_potentials": {"cell_angstrom": [10.5, 10.5, 29.0], "elements": "Si O Si O O Si Si O Si O O O O Si O Si O O O O Si O Si O O Si Si Si O O O O Si O O Si O O O Si O O O Si O Si O O O O O O O Si Si O O O O O O O Si Si Si O Si O O Si O O O Hf O O O Hf Hf O Hf O O O O O O O O O O Hf O O O Hf O O O Hf O O O O O Hf O O O Hf O Hf O Hf Hf O Hf O O O O O Hf Hf O Hf Hf O O O Hf O Hf Hf O O Hf O O O Hf O Hf Hf Dy Dy Dy Dy O O O O O O La O O La Dy O O O Dy O", "tags": "00001100011011111111101000011110101011010100110101001100111000000000110012211121221212212221111111212211222122122122121112221111221221122122211111111111111111111111", "positions_angstrom": [[4.75, 7.036, 8.498], [2.42, 5.132, 5.752], [0.911, 1.338, 6.017], [9.968, 1.146, 5.248], [7.801, 0.8, 11.952], [7.389, 5.722, 9.133], [4.015, 5.354, 6.13], [6.361, 6.863, 8.708], [9.177, 10.267, 5.681], [10.081, 8.265, 9.343], [5.121, 1.121, 11.69], [8.077, 5.046, 7.851], [1.976, 2.845, 13.143], [4.025, 0.429, 10.678], [6.836, 4.617, 10.164], [9.278, 7.753, 10.609], [2.437, 4.073, 10.482], [9.338, 7.695, 14.354], [4.461, 0.763, 9.147], [2.08, 8.608, 9.59], [1.489, 4.652, 9.279], [4.184, 5.686, 7.739], [3.183, 8.13, 10.7], [8.884, 2.545, 7.963], [4.571, 6.675, 5.342], [6.017, 2.934, 6.105], [1.333, 4.062, 6.346], [6.58, 1.693, 11.346], [2.737, 7.509, 12.106], [2.397, 5.423, 17.145], [4.237, 9.333, 10.957], [9.097, 10.41, 7.321], [10.186, 5.215, 11.461], [2.568, 8.235, 5.361], [3.665, 4.71, 12.747], [8.727, 3.839, 6.99], [8.65, 9.078, 11.269], [6.854, 1.476, 9.741], [7.56, 3.459, 5.901], [0.955, 6.066, 16.575], [10.188, 4.301, 6.353], [6.685, 3.101, 12.132], [1.618, 2.688, 5.511], [0.97, 7.788, 8.714], [1.448, 6.244, 8.898], [9.132, 0.174, 11.213], [4.386, 8.223, 7.438], [10.189, 0.332, 12.387], [6.209, 0.022, 7.357], [9.596, 0.736, 9.777], [0.701, 8.116, 7.179], [10.209, 9.089, 5.161], [10.493, 4.551, 9.999], [2.346, 4.08, 12.145], [6.171, 10.5, 5.727], [0.667, 1.459, 7.617], [8.357, 6.572, 10.1], [0.994, 5.029, 12.41], [4.117, 7.013, 9.968], [5.818, 1.536, 5.266], [7.659, 10.104, 5.151], [1.819, 3.884, 7.868], [4.148, 8.184, 5.815], [5.887, 1.155, 8.467], [1.2, 8.951, 5.875], [4.926, 4.071, 5.713], [9.696, 1.158, 8.207], [5.078, 9.391, 5.226], [10.222, 6.89, 11.629], [7.212, 4.603, 11.769], [1.77, 10.483, 5.887], [5.759, 2.565, 7.676], [5.35, 7.804, 17.25], [4.324, 2.526, 23.424], [0.323, 9.53, 21.836], [1.63, 4.256, 20.101], [7.56, 5.952, 18.175], [7.888, 9.431, 19.681], [6.99, 7.776, 22.322], [9.536, 8.318, 19.491], [4.326, 6.025, 23.423], [3.18, 0.777, 23.846], [6.967, 0.709, 20.233], [5.623, 7.774, 23.794], [3.994, 2.564, 19.266], [0.326, 6.028, 21.836], [5.574, 9.528, 21.838], [6.577, 4.205, 20.132], [0.371, 4.276, 23.791], [8.1, 2.526, 22.033], [8.102, 6.026, 22.031], [3.329, 1.198, 17.572], [6.85, 7.772, 20.19], [9.838, 10.27, 16.147], [5.212, 0.745, 18.055], [8.548, 4.201, 17.93], [5.542, 5.539, 15.195], [1.444, 0.923, 20.232], [8.43, 4.276, 23.844], [3.175, 4.334, 18.788], [5.571, 2.527, 21.837], [3.182, 7.777, 23.845], [0.786, 5.291, 15.165], [1.481, 7.814, 20.149], [0.32, 2.525, 21.833], [9.575, 2.525, 23.421], [3.179, 4.277, 23.849], [5.035, 4.64, 17.609], [5.621, 4.275, 23.793], [9.578, 9.525, 23.424], [7.437, 9.677, 17.795], [9.575, 6.025, 23.421], [0.374, 0.777, 23.793], [8.616, 0.894, 17.275], [1.739, 4.276, 22.32], [2.852, 9.527, 22.034], [1.364, 9.732, 16.022], [5.574, 6.026, 21.836], [6.594, 8.736, 14.988], [10.266, 5.641, 17.583], [1.85, 2.787, 17.912], [8.432, 0.778, 23.848], [4.326, 9.526, 23.423], [6.989, 0.776, 22.323], [1.552, 1.146, 15.328], [5.701, 9.719, 16.564], [5.985, 6.041, 19.51], [2.563, 0.823, 11.104], [2.849, 2.527, 22.035], [2.853, 6.025, 22.034], [5.929, 2.276, 19.592], [5.622, 0.778, 23.795], [1.738, 0.776, 22.319], [4.276, 6.337, 16.517], [4.019, 6.041, 19.381], [8.101, 9.527, 22.04], [1.74, 7.776, 22.32], [9.481, 0.373, 19.165], [8.432, 7.773, 23.848], [0.373, 7.778, 23.792], [6.988, 4.276, 22.32], [1.44, 9.254, 14.081], [0.695, 9.599, 19.649], [0.427, 2.593, 19.478], [1.689, 0.667, 13.027], [1.111, 7.143, 13.779], [1.862, 3.23, 15.477], [10.347, 6.293, 19.76], [8.844, 4.567, 12.026], [7.983, 4.296, 15.97], [7.131, 0.878, 15.816], [6.614, 5.804, 12.611], [9.536, 4.093, 19.709], [3.854, 2.576, 16.142], [7.746, 6.582, 15.592], [1.762, 10.212, 17.992], [1.06, 7.664, 16.372], [8.482, 9.785, 14.18], [5.992, 3.315, 16.065], [7.171, 2.633, 17.982], [3.266, 6.897, 14.89], [3.701, 10.109, 16.234], [4.614, 6.475, 13.217], [9.812, 2.518, 17.614]]}, "structure_after_r2SCAN": {"cell_angstrom": [10.5, 10.5, 29.0], "elements": "Si O Si O O Si Si O Si O O O O Si O Si O O O O Si O Si O O Si Si Si O O O O Si O O Si O O O Si O O O Si O Si O O O O O O O Si Si O O O O O O O Si Si Si O Si O O Si O O O Hf O O O Hf Hf O Hf O O O O O O O O O O Hf O O O Hf O O O Hf O O O O O Hf O O O Hf O Hf O Hf Hf O Hf O O O O O Hf Hf O Hf Hf O O O Hf O Hf Hf O O Hf O O O Hf O Hf Hf Dy Dy Dy Dy O O O O O O La O O La Dy O O O Dy O", "tags": "00001100011011111111101000011110101011010100110101001100111000000000110012211121221212212221111111212211222122122122121112221111221221122122211111111111111111111111", "positions_angstrom": [[4.75, 7.036, 8.498], [2.42, 5.132, 5.752], [0.911, 1.338, 6.017], [9.968, 1.146, 5.248], [7.766, 0.752, 11.905], [7.375, 5.709, 9.136], [4.015, 5.354, 6.13], [6.361, 6.863, 8.708], [9.177, 10.267, 5.681], [10.063, 8.225, 9.323], [5.099, 1.144, 11.656], [8.077, 5.046, 7.851], [2.05, 2.83, 13.094], [3.991, 0.448, 10.655], [6.818, 4.61, 10.168], [9.278, 7.723, 10.604], [2.465, 4.05, 10.432], [9.29, 7.616, 14.245], [4.472, 0.726, 9.128], [2.06, 8.624, 9.591], [1.51, 4.658, 9.267], [4.184, 5.686, 7.739], [3.159, 8.134, 10.704], [8.884, 2.545, 7.963], [4.571, 6.675, 5.342], [6.017, 2.934, 6.105], [1.333, 4.062, 6.346], [6.568, 1.688, 11.328], [2.704, 7.45, 12.065], [2.276, 5.253, 16.951], [4.171, 9.362, 11.012], [9.097, 10.41, 7.321], [10.204, 5.167, 11.417], [2.568, 8.235, 5.361], [3.724, 4.741, 12.639], [8.727, 3.839, 6.99], [8.677, 9.062, 11.26], [6.856, 1.493, 9.725], [7.56, 3.459, 5.901], [0.844, 5.948, 16.407], [10.188, 4.301, 6.353], [6.706, 3.078, 12.134], [1.618, 2.688, 5.511], [0.97, 7.788, 8.714], [1.478, 6.253, 8.884], [9.129, 0.17, 11.196], [4.386, 8.223, 7.438], [10.178, 0.371, 12.358], [6.209, 0.022, 7.357], [9.591, 0.726, 9.762], [0.701, 8.116, 7.179], [10.209, 9.089, 5.161], [10.499, 4.544, 9.938], [2.405, 4.068, 12.098], [6.171, 10.5, 5.727], [0.667, 1.459, 7.617], [8.328, 6.564, 10.108], [1.023, 4.979, 12.334], [4.124, 7.057, 9.958], [5.818, 1.536, 5.266], [7.659, 10.104, 5.151], [1.819, 3.884, 7.868], [4.148, 8.184, 5.815], [5.887, 1.155, 8.467], [1.2, 8.951, 5.875], [4.926, 4.071, 5.713], [9.696, 1.158, 8.207], [5.078, 9.391, 5.226], [10.229, 6.841, 11.591], [7.224, 4.585, 11.77], [1.77, 10.483, 5.887], [5.759, 2.565, 7.676], [5.327, 7.707, 17.099], [4.274, 2.419, 23.172], [0.273, 9.422, 21.584], [1.571, 4.145, 19.879], [7.529, 5.891, 18.014], [7.819, 9.33, 19.441], [6.94, 7.668, 22.069], [9.464, 8.226, 19.239], [4.276, 5.917, 23.171], [3.13, 0.669, 23.594], [6.925, 0.621, 19.983], [5.573, 7.667, 23.542], [3.901, 2.433, 19.068], [0.276, 5.921, 21.584], [5.524, 9.421, 21.586], [6.547, 4.094, 19.846], [0.321, 4.168, 23.539], [8.05, 2.418, 21.78], [8.052, 5.919, 21.779], [3.256, 1.068, 17.373], [6.789, 7.676, 19.954], [9.744, 10.199, 15.947], [5.134, 0.609, 17.868], [8.396, 4.071, 17.817], [5.444, 5.457, 15.113], [1.389, 0.809, 19.986], [8.38, 4.169, 23.592], [3.089, 4.192, 18.58], [5.521, 2.42, 21.585], [3.132, 7.67, 23.593], [0.686, 5.2, 14.986], [1.4, 7.69, 19.904], [0.27, 2.418, 21.581], [9.525, 2.418, 23.168], [3.129, 4.169, 23.596], [5.009, 4.471, 17.458], [5.571, 4.168, 23.541], [9.528, 9.418, 23.172], [7.378, 9.557, 17.556], [9.525, 5.918, 23.169], [0.324, 0.67, 23.541], [8.512, 0.817, 17.079], [1.689, 4.169, 22.068], [2.802, 9.42, 21.782], [1.229, 9.642, 15.858], [5.524, 5.918, 21.584], [6.424, 8.572, 14.733], [10.153, 5.513, 17.394], [1.766, 2.659, 17.718], [8.382, 0.671, 23.596], [4.276, 9.419, 23.17], [6.939, 0.669, 22.07], [1.48, 1.073, 15.231], [5.622, 9.609, 16.344], [5.907, 5.958, 19.287], [2.533, 0.886, 11.022], [2.799, 2.42, 21.783], [2.803, 5.918, 21.782], [5.838, 2.151, 19.354], [5.572, 0.67, 23.543], [1.688, 0.668, 22.067], [4.191, 6.237, 16.475], [3.939, 6.012, 18.975], [8.051, 9.419, 21.788], [1.69, 7.669, 22.068], [9.422, 0.286, 18.938], [8.382, 7.666, 23.595], [0.323, 7.67, 23.54], [6.938, 4.169, 22.068], [1.421, 9.194, 13.932], [0.627, 9.476, 19.431], [0.334, 2.464, 19.265], [1.69, 0.644, 12.974], [1.07, 7.072, 13.7], [1.772, 3.174, 15.395], [10.228, 6.2, 19.543], [8.862, 4.511, 11.971], [7.884, 4.203, 15.835], [7.037, 0.723, 15.594], [6.657, 5.778, 12.64], [9.467, 3.982, 19.533], [3.773, 2.496, 15.982], [7.677, 6.478, 15.5], [1.73, 10.056, 17.789], [0.96, 7.551, 16.22], [8.36, 9.654, 14.044], [5.891, 3.239, 15.841], [7.085, 2.464, 17.739], [3.204, 6.841, 14.851], [3.651, 10.025, 16.009], [4.636, 6.513, 13.236], [9.712, 2.442, 17.412]]}, "notes_on_the_results": {"known_limit": "Where our DFT code holds a lanthanide's 4f shell in the core, it uses pslibrary's PAW files with an added f projector. That projector was set by agreement with VASP, so a repeat in VASP isn't wholly independent. "}, "run_times": ["melt and quench of 2 cells with the learned potential PET-MAD, 64 runs (164 atoms): 2,496 to 7,906 s each on 4 vCPUs (AMD EPYC, Intel Xeon).", "r²SCAN relaxation in our DFT code, 128 runs (164 atoms): 144 to 1,318 s each on 16 vCPUs (AMD EPYC, Intel Xeon).", "HSE06 single point in our DFT code, 4 runs (164 atoms): 440 to 667 s each on 16 vCPUs (AMD EPYC)."]}